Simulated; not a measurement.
{"formula": "Bi3Mn4O12(NO3)", "space_group": "P312", "property": "orbital make-up of the electronic states", "method": {"name": "r²SCAN+U+rVV10 (U = 1.7 eV on Mn), with Löwdin's projections of the states", "program": "our DFT code", "known_error": "In our tests on eleven compounds of Cr to Ni, VASP's U, which acts on other orbitals than our DFT code's, gave the d states 1 to 9 points more of the valence edge, in one made the lowest empty state another band's, and moved the d states' centre up by up to 0.4 eV and the anion's p down by up to 0.6 in the five where those were compared, while another choice of orbitals often changes a share by 10 to 60% of itself."}, "notes": ["Our DFT code projects the states on free atoms' orbitals, made orthogonal by Löwdin's method, and our own script averages over energy, so counts and shares are approximate.", "A shell's centre is the mean energy of the middle 80% of its filled states, over all its element's atoms, and its marks are the means around their 10% and 90% points. Its count includes its share of the bonds, so a formally empty shell has one too.", "What a shell has below the lowest energy that is counted, as in the 2s bands of N, O and F, is left out, so its count can be short.", "Energies are from the valence-band top, and states are counted down to −12 eV, or −17 for Bi 6s. A shell may have gaps between its marks, so its centre is a mean and needn't be a level. Weight in a distant band can pull a mark far out, and the centre too.", "The U lowers the filled states of the shell that it acts on and raises the empty ones, so these figures depend on its size.", "The shares of the highest filled and the lowest empty state are means over any states that are degenerate with them. Those within 0.3 eV can differ, since a flatter band nearby can outweigh that state.", "The rest of the states lies in shells that aren't named, such as most elements' outer s, or in no orbital, as between the atoms. Most metals' empty p shells aren't projected on, so their neighbours' counts and shares take in part of that weight.", "These states are calculated without spin–orbit coupling, which would split Bi 6p.", "The remaining notes are on the crystal's structure and ground state.", "In our tests on oxides, the gap in r²SCAN with a U missed measured ones by 0.5 eV on average, and was about as often too wide as too narrow.", "With spin–orbit coupling a gap in r²SCAN+U+rVV10 is usually too narrow, so it needn't be nearer the real one than the gap without.", "r²SCAN+U+rVV10 can choose the wrong magnetic order, or give one to a crystal that really has none."], "caution": "The crystal's structure or ground state is in some doubt; see the notes after the results.", "structure": {"cell": {"a": 4.961, "c": 13.037}, "sites": [["Bi", "1a", 0, 0, 0], ["Bi", "2g", 0, 0, 0.3565], ["Mn", "2h", "1/3", "2/3", 0.1862], ["Mn", "2i", "2/3", "1/3", 0.1866], ["N", "1d", "1/3", "2/3", 0.5], ["O", "3k", 0.4792, 0.5208, 0.5], ["O", "6l", 0.0008, 0.3634, 0.7297], ["O", "6l", 0.3762, 0.0003, 0.1093]], "relaxed_in": "r²SCAN+U+rVV10 (U = 1.7 eV on Mn)", "starting_structure": "a calculated one from the Open Quantum Materials Database"}, "values": {"filled_shells": {"Bi 6s": {"electrons_per_atom": 1.7, "centre_eV": -8.7, "lower_mark_eV": -10.5, "upper_mark_eV": -1.8}, "Bi 6p": {"electrons_per_atom": 1.3, "centre_eV": -4.43, "lower_mark_eV": -6.8, "upper_mark_eV": -2.0}, "Mn 3d": {"electrons_per_atom": 4.8, "centre_eV": -4.46, "lower_mark_eV": -6.5, "upper_mark_eV": -1.7}, "N 2p": {"electrons_per_atom": 1.8, "centre_eV": -9.1, "lower_mark_eV": -9.7, "upper_mark_eV": -8.3}, "O 2p": {"electrons_per_atom": 4.9, "centre_eV": -3.58, "lower_mark_eV": -7.1, "upper_mark_eV": -1.4}}, "shares_within_0.3_eV_of_the_valence_band_top_percent": {"O 2p": 71, "Bi 6s": 18, "Mn 3d": 6, "Bi 6p": 1, "the rest": 4}, "shares_within_0.3_eV_of_the_conduction_band_bottom_percent": {"Mn 3d": 53, "O 2p": 25, "Bi 6p": 11, "N 2p": 1, "the rest": 9}, "shares_of_the_highest_filled_state_percent": {"O 2p": 74, "Bi 6s": 19, "Bi 6p": 2, "Mn 3d": 1, "the rest": 4}, "shares_of_the_lowest_empty_state_percent": {"Mn 3d": 55, "O 2p": 25, "Bi 6p": 11, "the rest": 10}}, "ground_state": {"method": "r²SCAN+U+rVV10", "program": "our DFT code", "energy_above_hull_meV_per_atom": 0, "magnetic_order": "antiferromagnetic"}, "notes_on_the_results": {"notes": ["The remaining notes are on the crystal's structure and ground state.", "In rougher runs, whose k-points may differ, another magnetic order lies only 2.8 meV per Mn above the one that is given, and has a gap in r²SCAN+U+rVV10 that is about 0.4 eV wider.", "The ground state's band edges weren't searched for again with spin–orbit coupling, so its gap with that may be too wide."]}, "run_times": {"this_property": ["Our DFT code, r²SCAN+U+rVV10 single point with density of states (46 atoms, 45 k-points, 588-point k-mesh for the density of states, spin-polarised): 15 min on 16 vCPUs (AMD EPYC)."]}}